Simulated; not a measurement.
{"what": "Modifying a surface, as before an etch: N replaced by 3 F, on GaN(10-10), with one F on each top Ga and one H on each top N", "coverage": "4 exchanges in the cell, which is 4.1 per nm², or 2/3 for each (1×1) cell of the unreconstructed face", "series": "The coverage changes, through 1, 2, 3, 4 and 6 in the cell.", "method": "Plane-wave PAW DFT in our DFT code, with a smooth cutoff centred on 570 eV, a Γ-centred 2×2 mesh, a dipole correction, and Gaussian smearing of 0.02 eV, extrapolated to zero. Slabs and gases were relaxed in r²SCAN+rVV10. RPBE, rev-vdW-DF2 and HSE06 are single points on the r²SCAN+rVV10 structures and lattice, and of those only rev-vdW-DF2 has dispersion. The cell keeps the untreated lattice, so a modified layer can be strained. Energies have no zero-point, thermal or spin–orbit terms, and none is a barrier. Each slab's energy had a search for lower electronic states, spin-polarised ones included (a lighter one in HSE06). Each gas is the lowest of a few shapes, in each functional's own lowest spin, which needn't be the measured ground state.", "starting_surface": "Ga₄₈F₁₂H₁₂N₄₈, over 98.6 Å². The slab was cut from the bulk crystal, with 4 bilayers and the same ending on its back. That and the lowest 2 bilayers are held. The best arrangements from annealing with the learned potential PET-MAD-S were at most 0.01 eV lower in DFT.", "search": "Basin hopping with short anneals, on the learned potentials PET-MAD-XS and PET-MAD-S (1.6), which have no spin, tried 12,634 structures, with the added atoms on the surface, in its bonds and beneath it. From the lowest, 200 more were tried on another learned potential. The lowest structures on like materials and at a neighbouring coverage (after a further search) were also tried here, first on a learned potential. The structure shown was missed by this coverage's own search, and made from the lowest on a material with other elements of the same groups. The surface's own atoms could move, but none was added or lost beyond the exchange, which fixes only the net composition. A structure didn't count if a molecule had come off, if two like added atoms had bonded, if one lay among the held atoms, or if it stood over 6 Å above the starting top. DFT calculated 21 of them and relaxed 16, with PET-MAD-S choosing the optimiser's steps. The lowest in this cell needn't be the real surface's form, nor one that it can reach.", "known_errors": "This surface's values haven't been checked against measurements. On elemental metals, r²SCAN+rVV10 overbound 14 measured adatoms by a mean 12% of their bonds (0.41 eV), and RPBE erred by 5%. Against nine measured enthalpies of reactions among main-group gases, the bare electronic energies were off by a mean 2% (0.16 eV) in r²SCAN+rVV10, 8% in RPBE, 5% in rev-vdW-DF2 and 2% in HSE06. Against four of tungsten's fluorides, which also lack spin–orbit coupling, r²SCAN+rVV10 overbound by a mean 7% (0.9 eV). Removal energies haven't been checked against measurements, and aren't etch rates. They can jump by several eV between coverages, with how well the hole heals. Of about 1,600 whose remaining atoms another calculation also reached, a fifth were over 10% lower with the rest in its lowest known form. RPBE's removal energies can be far below the others'. In one test each on Si, TiN and HfO₂, relaxing the slabs in RPBE at its own volume raised them by 1, 5 and 19% (up to 0.65 eV), which closed under a fifth of that difference. A second search, twice as hard and from another seed, ended over 0.05 eV a cell above or below the first in 3 of 78 plain overlayers, and in 33 of 76 rebuilt layers. Those 33 differed by a median 3% of the mean reaction energy (0.04 eV), and four by over 10%. On the same structures and one k-point, VASP differed from our DFT code by a mean 0.7% in both 173 reaction energies (0.01 eV) and 100 removal energies (0.03 eV). Lower structures can still have been missed. A rebuilt layer's shift of levels depends on the structure that its search ended in, which all the methods share. In 76 such layers a second search moved it by a mean 22% (0.24 eV) in r²SCAN+rVV10, and by up to 2 eV, with a change of sign. It moved 78 plain overlayers' shifts by a mean 4%, and seven of those by 0.05 to 0.5 eV.", "lowest_structure_in_r²SCAN+rVV10": "Back bonds broken in the cell, besides those of the atoms that were exchanged: 4. Added atoms that lie beneath a neighbour: 3. Atoms other than H, N, O, S and halogens that lie over 1.2 Å from the starting places that they best match: 3 Ga (up to 4.7 Å; 3 lifted by over 1.5 Å, and at most 2.7).", "reaction_energies_eV (negative is downhill)": [{"reaction": "N(surface) + 3 HF(g) → 3 F(surface) + NH₃(g)", "mean_from_the_starting_surface": {"r²SCAN+rVV10": -1.79, "RPBE": -0.99, "rev-vdW-DF2": -1.32, "HSE06": -1.27}, "methods_on_its_sign": "they agree", "mean_from_3_to_4_in_the_cell": {"r²SCAN+rVV10": -1.81, "RPBE": -1.17, "rev-vdW-DF2": -1.33, "HSE06": -1.34}}, {"reaction": "N(surface) + 3/2 F₂(g) → 3 F(surface) + 1/2 N₂(g)", "mean_from_the_starting_surface": {"r²SCAN+rVV10": -9.23, "RPBE": -8.28, "rev-vdW-DF2": -8.62, "HSE06": -8.88}, "methods_on_its_sign": "they agree"}], "taking_off_an_atom": {"about": "The energy to take one atom of the surface into the gas, alone or with ligands from within 5 Å. PET-MAD-S ranked up to 12 unlike atoms that have enough within that reach, mostly with only their own and the nearest others, and DFT relaxed what the easiest of those left behind. That had no further search, so each value is an upper bound on its reaction's energy in this cell. A lone atom was taken from a modified site. Bonds and moves are net changes, since a like atom can drop into the hole. Only these products were tried.", "from_this_surface": [{"leaves_as": "GaF₃(g)", "its_unpaired_electrons_in_r²SCAN+rVV10": 0, "energy_eV": {"r²SCAN+rVV10": 2.63, "RPBE": 1.32, "rev-vdW-DF2": 2.14, "HSE06": 2.02}, "methods_on_the_sign": "they agree", "bonds_cut": {"Ga–F": 2}, "net_bonds_gained_by_the_rest": {"Ga–F": 1}, "its_ligands": "It had 3 of its 3 ligands already.", "atoms_tried": 5, "largest_move_of_the_rest_Å": 0.86, "with_the_rest_in_its_lowest_known_form": {"about": "Another calculation reached a lower structure of the remaining atoms, by taking GaF₃ off the surface with N replaced by 3 F (4 in the cell), in another structure of that surface. Getting there from this one may take several hops, which weren't calculated.", "energy_eV": {"r²SCAN+rVV10": 2.49, "RPBE": 1.91, "rev-vdW-DF2": 2.04, "HSE06": 2.23}}}]}, "the_modified_layer": {"about": "All in r²SCAN+rVV10, as means over each group. For the surface's own atoms, two numbers are the values before and after the modification. Bonds are judged by distance. A back bond joins two of the starting surface's atoms, other than H and terminal groups, and counts as broken once it's 25% longer or another atom has gone into it. ICOHP (more negative for a stronger covalent bond, and not a bond energy) and the bond order ICOBI come from our DFT code's own, still provisional projection, and compare only between bonds of the same elements. Bader's charges are left out where their basins are in doubt. Löwdin's depend on the projection, and show only trends. The starting surface already has atoms like the added ones, so which count as added, here and in the structure, goes only by matching their places, and differs from the net change. That also counts any contact that has only slipped across our limit for a bond, with hardly a move.", "added_atoms": [{"atoms": "7 F, bonded to 2 Ga", "height_over_those_Å": 0.59, "Bader_charge_e": -0.76, "Löwdin_charge_e": -0.43, "F–Ga": {"length_Å": 1.921, "range_Å": [1.82, 2.01], "ICOHP_eV": -4.52, "ICOBI": 0.39}}, {"atoms": "2 F, bonded to 1 Ga", "height_over_those_Å": 1.47, "Bader_charge_e": -0.7, "Löwdin_charge_e": -0.49, "F–Ga": {"length_Å": 1.722, "ICOHP_eV": -7.5, "ICOBI": 0.73}}, {"atoms": "2 F, bonded to 2 Ga, with at least one of those over 0.6 Å above it", "height_over_those_Å": 0.35, "Bader_charge_e": -0.76, "Löwdin_charge_e": -0.45, "F–Ga": {"length_Å": 1.935, "range_Å": [1.81, 2.09], "ICOHP_eV": -4.43, "ICOBI": 0.38}}, {"atoms": "1 F, bonded to 1 Ga, with at least one of those over 0.6 Å above it", "height_over_those_Å": -0.81, "Bader_charge_e": -0.75, "Löwdin_charge_e": -0.52, "F–Ga": {"length_Å": 1.767, "ICOHP_eV": -6.67, "ICOBI": 0.63}}], "net_change_in_the_count_of_F_atoms, by_their_bonds_to_atoms_other_than_H": {"F with 1": -1, "F with 2": 13}, "lowest_and_highest_added_atom_over_the_starting_top_Å": [-2.73, 2.55], "mean_distance_to_the_nearest_like_added_atom_Å": {"F": 2.75}, "the_surface's_atoms": [{"atoms": "5 Ga, bonded to 1 F of the added atoms", "rise_Å": 0.03, "Bader_charge_e": [1.71, 1.79], "change_of_Löwdin_charge_e": 0.09, "back_bonds_an_atom": {"before": 3.8, "kept": 3.0, "lost_in_the_exchange": 0.8}, "kept_back_bonds": {"to": "N", "length_Å": [1.941, 1.935], "ICOHP_eV": [-5.65, -5.8], "ICOBI": [0.662, 0.681]}}, {"atoms": "2 Ga, bonded to 2 F of the added atoms", "rise_Å": 0.16, "Bader_charge_e": [1.75, 1.94], "change_of_Löwdin_charge_e": 0.14, "back_bonds_an_atom": {"before": 3.5, "kept": 2.5, "lost_in_the_exchange": 1.0}, "kept_back_bonds": {"to": "N", "length_Å": [1.939, 2.002], "ICOHP_eV": [-5.63, -5.02], "ICOBI": [0.658, 0.578]}}, {"atoms": "1 Ga, bonded to 3 F of the added atoms", "rise_Å": -0.05, "Bader_charge_e": [1.69, 1.9], "change_of_Löwdin_charge_e": 0.18, "back_bonds_an_atom": {"before": 4.0, "kept": 2.0, "lost_in_the_exchange": 2.0}, "kept_back_bonds": {"to": "N", "length_Å": [1.939, 1.913], "ICOHP_eV": [-5.72, -6.15], "ICOBI": [0.677, 0.701]}}, {"atoms": "3 lifted Ga, bonded to 3 F of the added atoms", "rise_Å": 2.57, "Bader_charge_e": [1.8, 2.17], "change_of_Löwdin_charge_e": 0.41, "back_bonds_an_atom": {"before": 3.0, "kept": 0.0, "broken": 1.3, "lost_in_the_exchange": 1.7}}], "broken_back_bonds_in_the_cell": 4}, "levels_eV": {"about": "The edges are the highest filled and lowest empty levels on the mesh, from the vacuum over the top face. The whole slab's are often states of its untreated back, so the upper half's take only levels with a third or more of their weight above about the starting slab's middle, and can jump by 1 eV or more as a level crosses that share. They are a thin slab's, which may be surface states, and aren't the bulk's ionisation energy or electron affinity.", "edges": {"r²SCAN+rVV10": {"before": {"whole_slab": [-8.07, -5.13], "upper_half": [-8.07, -5.13]}, "after": {"whole_slab": [-8.31, -5.75], "upper_half": [-8.31, -5.75]}}, "HSE06": {"before": {"whole_slab": [-8.68, -4.83], "upper_half": [-8.68, -4.83]}, "after": {"whole_slab": [-8.97, -5.46], "upper_half": [-8.97, -5.46]}}}, "rise_of_the_vacuum_level_over_the_held_atoms'_potential": {"r²SCAN+rVV10": 0.56, "RPBE": 0.57, "rev-vdW-DF2": 0.58, "HSE06": 0.58}}, "other_structures": {"others_that_r²SCAN+rVV10_relaxed_to_within_0.01_to_0.2_eV_a_cell": 2, "some_with_other_sites_or_bonds (which needn't be the next lowest)": [{"r²SCAN+rVV10_energy_above_this_one_eV_a_cell": 0.05, "added_atoms": "4 F bonded to 1 Ga; 4 F bonded to 2 Ga; 4 F bonded to 3 Ga, with at least one of those over 0.6 Å above it. Broken bonds of the surface's own: 0."}, {"r²SCAN+rVV10_energy_above_this_one_eV_a_cell": 0.12, "added_atoms": "6 F bonded to 2 Ga; 2 F bonded to 1 Ga; 2 F bonded to 2 Ga, with at least one of those over 0.6 Å above it; 2 F bonded to 3 Ga, with at least one of those over 0.6 Å above it. Broken bonds of the surface's own: 0."}]}, "structure": {"about": "Relaxed in r²SCAN+rVV10, in Cartesian Å, and without its 60 deepest atoms.", "cell": [[10.845, 0.0, 0.0], [-4.937, 9.095, 0.0], [0.0, 0.0, 32.0]], "added": ["F 7.15 5.67 16.88", "F 8.18 0.56 16.82", "F -1.18 4.93 16.06", "F 7.58 3.19 15.74", "F 6.21 1.11 14.59", "F 0.61 3.23 14.35", "F -0.86 8.56 14.23", "F 0.08 5.97 13.80", "F 7.26 3.05 12.36", "F 2.16 5.96 12.23", "F -0.57 4.39 12.04", "F -0.82 1.56 11.60"], "others": ["F 1.76 5.28 16.10", "Ga 7.82 5.11 15.40", "Ga 7.82 1.41 15.37", "Ga 0.40 4.78 15.17", "F -2.71 6.86 14.59", "F 6.14 5.19 14.36", "F 8.96 1.14 14.05", "F -2.21 4.47 13.81", "H 4.71 8.02 13.76", "F 1.94 7.86 13.75", "H 1.55 0.53 13.72", "H 4.38 1.99 13.63", "Ga 0.58 9.02 13.02", "Ga -2.12 7.62 12.97", "N 4.84 7.69 12.80", "N 1.71 0.18 12.77", "Ga 5.78 5.97 12.71", "N 4.54 1.65 12.68", "H 1.20 3.22 12.45", "H 7.66 0.89 12.26", "H 2.68 3.87 12.16", "Ga 3.08 7.65 11.98", "N -3.29 6.29 11.91", "Ga 5.96 8.96 11.89", "Ga 8.36 4.54 11.89", "Ga 2.83 1.45 11.85", "N -0.53 7.74 11.83", "Ga 0.33 6.07 11.81", "N 1.99 3.20 11.79", "N 4.77 4.73 11.78", "N 7.08 0.21 11.75", "Ga 5.45 3.02 11.73", "N 3.42 7.05 10.08", "Ga 4.35 5.32 10.05", "N 6.22 8.51 10.05", "Ga -3.66 6.79 10.04", "N 8.64 3.98 10.03", "Ga -0.88 8.32 10.02", "N 3.10 0.93 10.02", "Ga 1.55 3.82 9.98", "N 0.63 5.51 9.97", "Ga 6.81 0.77 9.96", "N 5.86 2.45 9.94", "Ga 9.58 2.32 9.88", "Ga 4.51 8.31 9.12", "Ga 1.40 0.74 9.11", "Ga 1.75 6.83 9.10", "Ga -1.08 5.31 9.09", "N 0.47 2.47 9.09", "Ga 6.94 3.80 9.09", "N 3.25 4.00 9.08", "N -2.00 7.02 9.08", "Ga 4.16 2.27 9.07", "N 6.05 5.53 9.07", "N 8.53 0.95 9.07", "N 0.80 8.53 9.06"]}, "run_times": ["r²SCAN+rVV10 relaxation of the starting surface in our DFT code, with other functionals' single points (120 atoms): 1,355 s on 16 vCPUs (Intel Xeon).", "r²SCAN+rVV10 relaxations of a gas in our DFT code, with other functionals' single points, 5 runs (2 to 4 atoms): 56 to 1,851 s each on 8 vCPUs (AMD EPYC, Intel Xeon).", "relaxations with the treatment undone, on the learned potential PET-MAD-S (1.6): 104 s on 16 vCPUs (AMD EPYC 9755).", "HSE06 single points in our DFT code, from r²SCAN+rVV10's states, 2 runs (120 to 128 atoms): 38 to 67 s each on one H100.", "basin hopping on the learned potentials PET-MAD-XS and PET-MAD-S (1.6), 3 runs (128 atoms): 2,842 to 4,738 s each on 16 vCPUs (AMD EPYC).", "random changes to structures, with no calculation: 11 s on 4 vCPUs (AMD EPYC).", "relaxations with a learned potential, and not DFT, 3 runs (128 atoms): 2 to 35 s each on one shared H100.", "r²SCAN+rVV10 relaxations of a coverage's candidates in our DFT code, with other functionals' single points, 2 runs (128 atoms): 968 to 3,228 s each on 16 vCPUs (AMD EPYC, AMD EPYC 9755).", "r²SCAN+rVV10 relaxations of the surfaces that products leave behind, in our DFT code, with other functionals' single points (124 atoms): 898 s on 16 vCPUs (Intel Xeon 6975P-C)."]}